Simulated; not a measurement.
{"formula": "ZrGeO4", "space_group": "I4_1/a", "property": "the elastic constants, and the bulk, shear and Young's moduli", "method": {"name": "small strains, starting from the crystal as relaxed in r²SCAN+D3", "program": "our DFT code", "run_in": "r²SCAN+D3", "as_run": ["Our DFT code strained the relaxed crystal, in r²SCAN+D3."], "in_general": "The cell is strained slightly along each independent direction, its atoms are relaxed, and the elastic constants are read from the stresses, in the ground state's own method and magnetic order. The moduli are Hill's means for a dense polycrystal at 0 K. They say how a perfect crystal gives at first, and nothing of when it yields or breaks. Our DFT code, VASP or ABINIT gives the forces and stresses, and our own scripts fit the constants to them. Outside our DFT code they also relax the atoms, and they correct VASP's stress for its cutoff."}, "notes": ["Our DFT code strained the relaxed crystal, in r²SCAN+D3."], "structure": {"origin_choice": 2, "cell": {"a": 4.863, "c": 10.557}, "sites": [["Zr", "4a", 0, 0.25, 0.125], ["Ge", "4b", 0, 0.25, 0.625], ["O", "16f", 0.1721, 0.0163, 0.2931]], "relaxed_in": "r²SCAN+D3", "starting_structure": "a measured one from the Crystallography Open Database"}, "values": {"bulk_modulus_in_GPa": 232, "shear_modulus_in_GPa": 100, "Young's_modulus_in_GPa": 261}, "notes_on_the_results": {"notes": ["Elastic constants in GPa (atoms relaxed under strains of about 1%, x along a and y in the plane of a and b): C₁₁ = 427, C₁₂ = 182, C₁₃ = 142, C₃₃ = 331, C₄₄ = 81.9, C₆₆ = 108, C₁₆ = 24.8.", "A polycrystal, by Hill's mean: bulk modulus 232 GPa, shear modulus 99.6 GPa, Young's modulus 261 GPa, Poisson's ratio 0.31."]}, "run_times": {"this_calculation": ["Our DFT code, r²SCAN+D3 relaxation in a fixed cell for the elastic constants, 4 runs (12 atoms, 144 k-points): from 7 s (4 steps) to 18 s (5 steps) on 16 vCPUs, summing to 47 s.", "Our DFT code, r²SCAN+D3 relaxation in a fixed cell for the elastic constants (12 atoms, 144 k-points, 1 step): 18 s on 4 vCPUs (Intel Xeon).", "Together these used 14 vCPU-minutes."]}}